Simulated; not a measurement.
{"material": "amorphous SiO₂/largely crystalline HfO₂ with an oxide layer of 50% Sr and 50% Ti", "family": "dipole layers between amorphous silica and largely crystalline hafnia", "design": {"dopant": "Sr", "codopant": "Ti", "share": 50}, "added_cations_1e14_per_cm2": {"Sr": 3.63, "Ti": 3.63}, "method": "Learned potentials made this structure. NEP89 quenched the two films, and PET-MAD relaxed them, and then, with every mass set to 25 u, melted the middle of the stack at 5000 K, held it at 3200 K for 4.5 ps, cooled it to 1400 K in 9 ps and then to 100 K, and relaxed it. r²SCAN at 500 eV (PAW, Γ point, dipole correction) then relaxed it for up to 12 steps, towards 0.12 eV/Å. Atoms tagged 0 stayed where the potentials put them, and those tagged 2 moved as one body. The undoped stacks' and crystalline oxides' values were calculated beforehand in the DFT code, with the same PAW files. A threshold shift is the vacuum step of a blank, which is the same stack with a layer of HfO₂, less this stack's.", "check_against_measurements": "This method missed its check: for six elements, differences between mean shifts were 0.32 V off, where 0.25 was allowed and predicting no change gives 0.44. That supports a large change's direction, and not its size. The other quantities are unchecked. Measured with Sr alone, in other stacks: the most negative of five caps of unknown dose (Kirsch et al., Applied Physics Letters, 2008), whose shifts were 0.25 to 0.6 V in size (Sivasubramani et al., VLSI Symposium 2007). Measured with Ti alone, in other stacks: about +0.25 V for 1 nm of its oxide (Maeng et al., Applied Physics Letters 96, 082905, 2010).", "limits": "There is no silicon channel, gate metal or fixed charge, and the layer was put at the interface by hand. The potentials have no explicit long-range electrostatics. PET-MAD's energies favour large dipoles more than r²SCAN's do, so it probably exaggerates differences between layers. The slab's free faces can set its gap. The melt's height is fixed by an assumed volume for each oxide, which the added thickness mostly repeats.", "note": "This is one small glass. Its step scatters from glass to glass by 0.6 to 1.2 V, depending on the layer, so only the mean of many is a prediction. A state's shares are as the DFT code divides it among the atoms, and another division would give other shares.", "zero_of_the_shifts": "The blank only adds HfO₂ to HfO₂, which should shift nothing, yet its vacuum step lies 0.26 ± 0.05 V from that of the stack with no layer, for an unknown cause. So the zero of these shifts is unsure by about that much, and those from the blank were mostly more negative than the measured ones.", "threshold_shift_of_all_cells_V": {"mean": -0.597, "standard_error": 0.075, "cells": 128, "mean_from_the_stack_with_no_layer": -0.332}, "r2SCAN": {"vacuum_step_hafnia_less_silica_eV": -0.647, "slab_gap_eV": 3.504, "highest_filled_state_shares": {"O": 0.94, "Si": 0.0, "Hf": 0.02, "Sr": 0.0, "Ti": 0.03}, "lowest_empty_state_shares": {"O": 0.2, "Si": 0.0, "Hf": 0.06, "Sr": 0.0, "Ti": 0.74}, "threshold_shift_V": -0.319, "largest_force_left_eV_per_angstrom": 0.091, "dopants": {"Sr": {"effective_coordination_number": 5.73, "oxygen_bond_angstrom": 2.551, "share_of_its_oxygens_on_Si": 0.57, "share_of_its_oxygens_on_Hf": 0.52}, "Ti": {"effective_coordination_number": 4.07, "oxygen_bond_angstrom": 1.863, "share_of_its_oxygens_on_Si": 0.29, "share_of_its_oxygens_on_Hf": 0.53}}, "Si_O_Si_bridges": 41, "oxygens_on_one_Si": 14, "O_O_bonds": 0}, "HSE06_on_that_structure": {"vacuum_step_hafnia_less_silica_eV": -0.786, "slab_gap_eV": 4.796}, "structure_from_the_learned_potentials": {"cell_angstrom": [10.5, 10.5, 29.0], "elements": "O Si Si Si O O O Si O O O O O O O Si O O Si Si O O Si O O Si O O Si O Si O Si O Si O O O Si O O O O O Si Si O O O Si O O O O Si O O Si O O O O O Si O Si O Si Si Si O O O O Hf O O O Hf Hf O Hf O Hf Hf O O Hf O O O O Hf O O O O Hf Hf O O O Hf O O Hf O O O O Hf O Hf Hf O O Hf Hf Hf O O O O O O O O O Hf O O Hf Hf Hf Hf O O O O Hf O O O O Sr Sr O O Sr Ti O Sr O O O O Ti Ti O O O Ti O O", "tags": "00010101100101010011101101110001011110000001000010010101011110101100010112121211111222221212111212222222112122211212121121221211112122121122211111111111111111111111", "positions_angstrom": [[7.743, 0.365, 5.572], [9.655, 6.299, 8.19], [7.18, 1.645, 6.447], [10.446, 6.594, 10.86], [1.966, 5.513, 5.774], [2.611, 3.914, 9.7], [10.245, 7.582, 7.405], [1.908, 8.915, 10.208], [3.879, 1.965, 13.367], [6.762, 8.245, 5.377], [7.498, 1.3, 8.025], [2.96, 1.216, 10.713], [8.402, 5.485, 7.54], [5.927, 8.169, 10.696], [0.429, 5.288, 8.112], [1.449, 1.134, 10.211], [3.124, 0.401, 6.798], [3.268, 7.054, 7.536], [5.396, 8.793, 15.986], [4.672, 6.696, 14.087], [4.448, 6.821, 12.445], [9.973, 4.476, 5.82], [4.522, 7.458, 10.966], [9.546, 3.717, 13.786], [5.882, 6.712, 7.364], [9.967, 8.032, 15.804], [7.255, 10.287, 10.148], [0.999, 10.129, 10.822], [1.796, 0.036, 7.668], [5.55, 1.588, 6.247], [4.544, 6.226, 8.123], [3.318, 8.605, 11.0], [3.195, 3.532, 8.214], [9.295, 6.653, 9.725], [8.605, 7.58, 13.117], [8.156, 4.251, 11.27], [9.045, 8.324, 14.499], [1.057, 1.199, 8.562], [6.973, 10.341, 8.574], [4.412, 6.795, 5.238], [4.245, 4.676, 7.74], [9.366, 8.758, 5.386], [4.045, 2.17, 8.323], [4.836, 7.687, 17.094], [7.913, 9.271, 5.966], [8.308, 4.665, 6.142], [7.144, 5.593, 5.339], [2.264, 9.379, 8.713], [7.823, 6.204, 13.31], [2.872, 6.86, 5.958], [5.365, 10.351, 8.216], [4.432, 6.403, 9.738], [7.734, 9.245, 7.615], [1.137, 7.523, 10.299], [6.051, 6.814, 5.753], [0.559, 5.117, 11.029], [7.751, 3.126, 6.116], [6.694, 9.396, 11.435], [1.184, 1.908, 14.105], [3.937, 9.502, 15.643], [8.65, 1.194, 15.015], [1.903, 3.441, 7.202], [10.032, 7.117, 12.344], [0.908, 4.65, 6.679], [5.654, 7.917, 14.59], [2.453, 2.749, 13.596], [0.64, 10.018, 6.697], [0.274, 8.526, 6.206], [4.538, 0.976, 7.365], [1.458, 3.791, 10.86], [1.712, 7.989, 5.568], [7.936, 8.746, 12.222], [5.292, 5.256, 14.391], [2.167, 5.812, 21.941], [8.104, 2.082, 19.85], [10.14, 2.317, 21.734], [2.174, 3.734, 12.311], [2.168, 9.313, 21.944], [6.672, 3.692, 17.477], [1.868, 5.972, 19.477], [4.478, 9.836, 18.379], [8.404, 6.043, 19.862], [0.55, 3.78, 16.153], [3.634, 9.312, 23.341], [6.298, 0.569, 22.239], [7.413, 2.32, 21.942], [4.885, 5.818, 21.757], [6.298, 7.567, 22.24], [5.532, 2.926, 15.903], [4.928, 0.566, 23.714], [6.356, 3.186, 13.053], [7.744, 4.069, 23.758], [10.279, 9.108, 19.209], [7.138, 3.854, 19.959], [5.348, 5.123, 17.424], [7.41, 9.318, 21.944], [5.676, 10.316, 12.235], [3.633, 2.311, 23.341], [8.89, 2.317, 23.322], [10.183, 7.567, 23.689], [7.742, 0.57, 23.757], [10.139, 5.816, 21.734], [3.632, 5.812, 23.339], [4.885, 9.317, 21.758], [2.302, 2.346, 18.345], [0.461, 1.688, 18.515], [2.485, 7.561, 23.758], [9.244, 0.39, 19.025], [2.486, 4.062, 23.757], [4.929, 7.563, 23.715], [1.054, 0.562, 22.222], [6.583, 0.673, 20.189], [9.689, 4.819, 17.216], [1.054, 4.062, 22.22], [2.255, 6.29, 17.516], [2.485, 0.562, 23.762], [5.016, 6.497, 18.812], [8.89, 5.816, 23.322], [3.319, 2.907, 19.955], [1.522, 4.018, 20.211], [10.184, 4.064, 23.69], [1.093, 7.782, 20.167], [10.181, 0.567, 23.69], [4.929, 4.066, 23.716], [6.495, 6.997, 19.994], [4.886, 2.319, 21.758], [4.908, 2.639, 18.597], [8.874, 7.899, 19.687], [2.946, 9.48, 19.688], [3.712, 4.895, 19.434], [2.168, 2.311, 21.944], [2.68, 8.053, 16.532], [1.053, 7.563, 22.22], [8.889, 9.316, 23.322], [8.375, 0.322, 16.739], [7.412, 5.817, 21.943], [7.88, 5.433, 18.056], [3.774, 0.855, 20.106], [7.744, 7.566, 23.756], [6.298, 4.068, 22.24], [10.139, 9.317, 21.734], [10.358, 1.189, 16.758], [1.128, 0.254, 20.007], [7.206, 1.63, 17.964], [3.236, 4.037, 16.906], [3.495, 10.056, 13.252], [9.495, 8.985, 17.068], [3.494, 7.511, 19.673], [5.22, 1.94, 11.159], [10.012, 2.484, 15.054], [6.663, 9.708, 16.383], [1.03, 5.562, 14.207], [10.347, 5.703, 18.941], [1.726, 9.152, 18.053], [3.204, 6.89, 14.773], [3.026, 3.885, 14.604], [5.278, 0.835, 18.897], [5.046, 3.434, 14.296], [9.898, 6.425, 16.035], [9.588, 3.073, 18.849], [8.355, 3.581, 16.331], [7.922, 4.331, 12.89], [1.025, 8.288, 15.418], [0.586, 2.435, 10.706]]}, "structure_after_r2SCAN": {"cell_angstrom": [10.5, 10.5, 29.0], "elements": "O Si Si Si O O O Si O O O O O O O Si O O Si Si O O Si O O Si O O Si O Si O Si O Si O O O Si O O O O O Si Si O O O Si O O O O Si O O Si O O O O O Si O Si O Si Si Si O O O O Hf O O O Hf Hf O Hf O Hf Hf O O Hf O O O O Hf O O O O Hf Hf O O O Hf O O Hf O O O O Hf O Hf Hf O O Hf Hf Hf O O O O O O O O O Hf O O Hf Hf Hf Hf O O O O Hf O O O O Sr Sr O O Sr Ti O Sr O O O O Ti Ti O O O Ti O O", "tags": "00010101100101010011101101110001011110000001000010010101011110101100010112121211111222221212111212222222112122211212121121221211112122121122211111111111111111111111", "positions_angstrom": [[7.743, 0.365, 5.572], [9.655, 6.299, 8.19], [7.18, 1.645, 6.447], [10.471, 6.624, 10.832], [1.966, 5.513, 5.774], [2.616, 3.93, 9.679], [10.245, 7.582, 7.405], [1.924, 8.928, 10.211], [3.974, 2.042, 13.282], [6.762, 8.245, 5.377], [7.498, 1.3, 8.025], [2.973, 1.227, 10.695], [8.402, 5.485, 7.54], [5.94, 8.223, 10.64], [0.429, 5.288, 8.112], [1.457, 1.146, 10.213], [3.124, 0.401, 6.798], [3.268, 7.054, 7.536], [5.497, 8.889, 15.873], [4.765, 6.766, 14.031], [4.548, 6.798, 12.391], [9.973, 4.476, 5.82], [4.558, 7.481, 10.942], [9.647, 3.788, 13.668], [5.882, 6.712, 7.364], [10.072, 8.119, 15.706], [7.261, 10.332, 10.14], [1.019, 10.142, 10.828], [1.796, 0.036, 7.668], [5.55, 1.588, 6.247], [4.544, 6.226, 8.123], [3.328, 8.602, 11.008], [3.195, 3.532, 8.214], [9.302, 6.679, 9.714], [8.657, 7.639, 13.066], [8.328, 4.328, 11.171], [9.107, 8.403, 14.431], [1.057, 1.199, 8.562], [6.973, 10.341, 8.574], [4.412, 6.795, 5.238], [4.245, 4.676, 7.74], [9.366, 8.758, 5.386], [4.045, 2.17, 8.323], [4.949, 7.781, 16.976], [7.913, 9.271, 5.966], [8.308, 4.665, 6.142], [7.144, 5.593, 5.339], [2.264, 9.379, 8.713], [7.893, 6.252, 13.237], [2.872, 6.86, 5.958], [5.365, 10.351, 8.216], [4.455, 6.414, 9.726], [7.734, 9.245, 7.615], [1.16, 7.534, 10.248], [6.051, 6.814, 5.753], [0.592, 5.155, 11.006], [7.751, 3.126, 6.116], [6.7, 9.432, 11.42], [1.299, 1.975, 14.046], [4.042, 9.607, 15.54], [8.747, 1.258, 14.898], [1.903, 3.441, 7.202], [10.088, 7.193, 12.302], [0.908, 4.65, 6.679], [5.75, 8.003, 14.482], [2.555, 2.823, 13.536], [0.64, 10.018, 6.697], [0.274, 8.526, 6.206], [4.538, 0.976, 7.365], [1.468, 3.818, 10.842], [1.712, 7.989, 5.568], [7.962, 8.789, 12.172], [5.398, 5.34, 14.385], [2.291, 5.904, 21.807], [8.231, 2.171, 19.72], [10.264, 2.409, 21.601], [2.23, 3.799, 12.262], [2.292, 9.404, 21.81], [6.799, 3.783, 17.343], [1.981, 6.066, 19.355], [4.584, 9.918, 18.256], [8.51, 6.116, 19.732], [0.679, 3.89, 16.012], [3.757, 9.403, 23.208], [6.422, 0.66, 22.106], [7.537, 2.411, 21.808], [5.009, 5.909, 21.623], [6.422, 7.658, 22.106], [5.689, 2.989, 15.765], [5.052, 0.657, 23.58], [6.415, 3.312, 12.877], [7.867, 4.16, 23.624], [10.382, 9.19, 19.116], [7.274, 3.954, 19.83], [5.478, 5.209, 17.309], [7.534, 9.41, 21.811], [5.669, 10.338, 12.212], [3.757, 2.403, 23.208], [9.014, 2.408, 23.188], [10.306, 7.658, 23.555], [7.866, 0.661, 23.623], [10.262, 5.907, 21.6], [3.756, 5.903, 23.205], [5.009, 9.409, 21.624], [2.42, 2.438, 18.217], [0.586, 1.77, 18.399], [2.609, 7.653, 23.624], [9.373, 0.492, 18.935], [2.609, 4.153, 23.623], [5.052, 7.655, 23.581], [1.177, 0.653, 22.088], [6.708, 0.764, 20.059], [9.825, 4.898, 17.108], [1.177, 4.153, 22.086], [2.372, 6.394, 17.401], [2.609, 0.653, 23.628], [5.13, 6.584, 18.691], [9.014, 5.907, 23.188], [3.443, 2.998, 19.819], [1.642, 4.101, 20.08], [10.307, 4.155, 23.556], [1.215, 7.876, 20.04], [10.304, 0.658, 23.556], [5.052, 4.157, 23.582], [6.613, 7.085, 19.858], [5.01, 2.41, 21.625], [5.035, 2.73, 18.462], [8.997, 7.972, 19.597], [3.065, 9.575, 19.584], [3.829, 4.988, 19.307], [2.292, 2.402, 21.81], [2.772, 8.168, 16.439], [1.176, 7.654, 22.086], [9.013, 9.408, 23.188], [8.478, 0.403, 16.623], [7.536, 5.909, 21.809], [8.01, 5.511, 17.919], [3.91, 0.95, 19.978], [7.867, 7.658, 23.622], [6.422, 4.159, 22.106], [10.262, 9.408, 21.601], [10.454, 1.291, 16.649], [1.263, 0.349, 19.894], [7.341, 1.726, 17.838], [3.375, 4.143, 16.797], [3.46, 10.157, 13.207], [9.599, 9.065, 16.973], [3.615, 7.612, 19.538], [5.26, 1.953, 11.108], [10.076, 2.577, 14.967], [6.77, 9.799, 16.262], [1.144, 5.634, 14.112], [10.473, 5.799, 18.821], [1.832, 9.252, 17.943], [3.29, 6.992, 14.682], [3.151, 3.978, 14.505], [5.402, 0.917, 18.761], [5.158, 3.53, 14.186], [10.03, 6.515, 15.933], [9.716, 3.166, 18.715], [8.508, 3.644, 16.198], [8.032, 4.386, 12.779], [1.121, 8.415, 15.307], [0.607, 2.456, 10.704]]}, "run_times": ["melt and quench of 2 cells with the learned potential PET-MAD, 64 runs (164 atoms): 2,207 to 5,026 s each on 4 vCPUs (AMD EPYC, Intel Xeon).", "r²SCAN relaxation, 128 runs (164 atoms): 118 to 1,129 s each on 16 vCPUs (AMD EPYC, Intel Xeon).", "HSE06 single point, 4 runs (164 atoms): 443 to 894 s each on 16 vCPUs (AMD EPYC, Intel Xeon)."]}